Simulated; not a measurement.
{"formula": "Sc5Zr5Ga6", "space_group": "Amm2", "property": "electric field gradients and quadrupole couplings", "method": {"name": "r²SCAN", "program": "dft", "known_error": "In our tests on 74 crystals, 83 quadrupole couplings of various elements lay typically 10% from the measured ones, and within 25% four times in five, though small ones can be far off."}, "notes": ["The gradients are for atoms at rest. Vzz is the tensor's principal value of largest size. A coupling is the size of eQVzz/h, for the isotope's tabulated quadrupole moment Q (Stone, IAEA, INDC(NDS)-0833, 2021). A site's number counts its element's sites in the structure's order."], "structure": {"cell": {"a": 5.851, "b": 13.876, "c": 8.06}, "sites": [["Sc", "2a", 0, 0, 0], ["Sc", "8f", 0.25, 0.167, 0.2582], ["Zr", "2b", 0.5, 0, 0.5178], ["Zr", "4d", 0, 0.1198, 0.6391], ["Zr", "4e", 0.5, 0.1187, 0.8753], ["Ga", "2a", 0, 0, 0.3643], ["Ga", "2b", 0.5, 0, 0.1564], ["Ga", "4d", 0, 0.1991, 0.9561], ["Ga", "4e", 0.5, 0.1992, 0.5589]], "relaxed_in": "r²SCAN", "starting_structure": "a calculated one from the Materials Project"}, "values": {"sites": {"Sc1": {"Vzz_1e21_V_per_m2": -2.1, "asymmetry": 0.18, "isotope": "45Sc", "quadrupole_coupling_size_MHz": 11.2, "highest_NQR_line_MHz": 2.39}, "Sc2": {"Vzz_1e21_V_per_m2": 0.58, "asymmetry": 0.14, "isotope": "45Sc", "quadrupole_coupling_size_MHz": 3.07, "highest_NQR_line_MHz": 0.656}, "Zr1": {"Vzz_1e21_V_per_m2": -4.93, "asymmetry": 0.16, "isotope": "91Zr", "quadrupole_coupling_size_MHz": 21.0, "highest_NQR_line_MHz": 6.26}, "Zr2": {"Vzz_1e21_V_per_m2": -6.9, "asymmetry": 0.31, "isotope": "91Zr", "quadrupole_coupling_size_MHz": 29.4, "highest_NQR_line_MHz": 8.65}, "Zr3": {"Vzz_1e21_V_per_m2": -6.22, "asymmetry": 0.16, "isotope": "91Zr", "quadrupole_coupling_size_MHz": 26.5, "highest_NQR_line_MHz": 7.9}, "Ga1": {"Vzz_1e21_V_per_m2": 6.84, "asymmetry": 0.04, "Vzz_axis": "along a", "isotope": "69Ga", "quadrupole_coupling_size_MHz": 28.3, "highest_NQR_line_MHz": 14.1}, "Ga2": {"Vzz_1e21_V_per_m2": 7.85, "asymmetry": 0.21, "Vzz_axis": "along a", "isotope": "69Ga", "quadrupole_coupling_size_MHz": 32.4, "highest_NQR_line_MHz": 16.3}, "Ga3": {"Vzz_1e21_V_per_m2": 7.12, "asymmetry": 0.28, "Vzz_axis": "along a", "isotope": "69Ga", "quadrupole_coupling_size_MHz": 29.4, "highest_NQR_line_MHz": 14.9}, "Ga4": {"Vzz_1e21_V_per_m2": 7.57, "asymmetry": 0.13, "Vzz_axis": "along a", "isotope": "69Ga", "quadrupole_coupling_size_MHz": 31.3, "highest_NQR_line_MHz": 15.7}}}, "ground_state": {"method": "r²SCAN", "program": "dft", "energy_above_hull_meV_per_atom": 16, "magnetic_order": "none"}, "notes_on_the_results": {"notes": ["By Löwdin's projections, Ga2's p orbital along the axis of Vzz holds 0.86 electrons, and the two across it 0.99 each on average; Ga3's p orbital along the axis of Vzz holds 0.86 electrons, and the two across it 1.00 each on average; Ga4's p orbital along the axis of Vzz holds 0.84 electrons, and the two across it 0.98 each on average. These counts move charge from anions to cations, so they compare only between sites with like neighbours, and to about 0.03 electron. In our tests an imbalance of under 0.2 electron followed the gradient poorly.", "At Sc1, Sc2, Zr1, Zr2 and Zr3, a coarser mesh of k-points may change the gradient by up to a quarter, or by 0.04 × 10²¹ V/m² where it is small."]}, "run_times": {"this_property": ["r²SCAN single point with electric field gradients, 2 runs (16 atoms): 31 s (288 k-points) and 49 s (576 k-points) on 16 vCPUs (AMD EPYC).", "r²SCAN single point (16 atoms, 288 k-points): 47 s on 16 vCPUs (AMD EPYC).", "Together these used 34 vCPU-minutes."]}}